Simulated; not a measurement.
{"formula": "Y4CuZn2Al", "space_group": "R-3m", "property": "plasma frequency and Fermi velocity", "method": {"name": "r²SCAN", "program": "The DFT code and BoltzTraP2 26.3.1", "known_error": "In our tests on 28 metals, its plasma frequencies missed the measured ones by 13% in the median and were mostly too high, most of all in the magnets Fe and FeSn, at 1.7 and 2.6 times the measured."}, "notes": ["BoltzTraP2 interpolated the bands from 826 irreducible k-points. The sums over the Fermi surface are at 300 K, without spin–orbit coupling. The plasma frequency is Drude's, unscreened. All electrons are taken to have one mean free path λ, which isn't calculated. Correlations that make electrons heavier are left out."], "structure": {"cell": {"a": 5.029, "c": 24.578}, "sites": [["Y", "6c", 0, 0, 0.1208], ["Y", "6c", 0, 0, 0.3713], ["Cu", "3a", 0, 0, 0], ["Zn", "6c", 0, 0, 0.2464], ["Al", "3b", 0, 0, 0.5]], "relaxed_in": "r²SCAN", "starting_structure": "a calculated one from the Alexandria database"}, "values": {"plasma_frequency_eV": 3.55, "rms_fermi_velocity_1e5_m_per_s": 3.92, "resistivity_times_mean_free_path_1e-16_ohm_m2": 16.2, "lowest_plasma_frequency_eV": 3.54, "highest_plasma_frequency_eV": 3.55, "resistivity_times_mean_free_path_along_best_axis_1e-16_ohm_m2": 15.9, "resistivity_times_mean_free_path_along_worst_axis_1e-16_ohm_m2": 16.6}, "ground_state": {"method": "r²SCAN", "program": "dft", "energy_above_hull_meV_per_atom": 25, "magnetic_order": "none"}, "notes_on_the_results": {"notes": ["The plasma frequency is 3.55 eV in the ab plane and 3.54 along c, with a root mean square of 3.55. On their own k-mesh, these sums have 0.70 states per eV and atom at the Fermi level.", "The resistivity times λ is 15.9 × 10⁻¹⁶ Ω m² in the ab plane and 16.6 along c, with a harmonic mean of 16.2."]}, "run_times": {"this_property": ["r²SCAN single point with band energies (8 atoms, 256 k-points, bands at 58 k-points): 15 s on 4 vCPUs (AMD EPYC).", "r²SCAN single point with band energies, 6 runs (8 atoms, 256 k-points): from 9 s (bands at 132 k-points) to 23 s (bands at 826 k-points) on 16 vCPUs (AMD EPYC), summing to 76 s.", "BoltzTraP2, band interpolation and Boltzmann transport, 4 runs (8 atoms, 6 bands): from 4 s (58 irreducible k-points) to 6 s (826 irreducible k-points) on 4 vCPUs (AMD EPYC), summing to 18 s.", "Together these used 22 vCPU-minutes."]}}